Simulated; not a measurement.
{"formula": "CuC2O2N2H10Cl2", "space_group": "P-1", "property": "band gap and magnetic moments under pressure", "method": {"name": "r²SCAN+rVV10, from cells of slightly less and more volume with the shape and atoms relaxed, at 0 K", "program": "dft", "known_error": "In our tests of r²SCAN on nine mostly stiff crystals without moments, the gap's dE/d ln V was on average 1.0 eV from the measured one and its dE/dP 7 meV per GPa, though a soft crystal's error per GPa can be many times that, and those tests say nothing of a magnet's slopes."}, "notes": ["Its molecules, chains or layers are only weakly bound to one another, so the modulus, and any slope per GPa, is rough.", "The remaining notes are on the crystal's structure and ground state.", "Without a U, the gap in r²SCAN+rVV10 of a compound with moments on an open d shell can be several times too narrow.", "r²SCAN+rVV10 can choose the wrong magnetic order, or give one to a crystal that really has none."], "structure": {"cell": {"a": 3.737, "b": 5.561, "c": 8.627, "alpha": 99.93, "beta": 98.71, "gamma": 90.98}, "sites": [["N", "2i", 0.0082, 0.1938, 0.8265], ["H", "2i", 0.0156, 0.6238, 0.1314], ["H", "2i", 0.1035, 0.2311, 0.5422], ["H", "2i", 0.1828, 0.5333, 0.3853], ["H", "2i", 0.2594, 0.1741, 0.7922], ["H", "2i", 0.3655, 0.7871, 0.537], ["Cu", "1a", 0, 0, 0], ["C", "2i", 0.1669, 0.7284, 0.4301], ["O", "2i", 0.2524, 0.8676, 0.3142], ["Cl", "2i", 0.4593, 0.2768, 0.1359]], "relaxed_in": "r²SCAN+rVV10", "starting_structure": "a measured one from the Crystallography Open Database"}, "values": {"gap_slope_with_pressure_meV_per_GPa": -63.9, "gap_slope_with_log_volume_eV": 1.37, "least_direct_gap_slope_with_log_volume_eV": 1.0, "log_moment_slope_with_log_volume": 0.19, "hydrostatic_bulk_modulus_GPa": 21.4}, "ground_state": {"method": "r²SCAN+rVV10", "program": "dft", "energy_above_hull_meV_per_atom": 370, "band_gap_eV": 1.46, "magnetic_order": "antiferromagnetic"}, "notes_on_the_results": {"notes": ["With 2% less and more volume (steps of 0.02 in ln V), and the shape and atoms relaxed, in the same magnetic order, the pressure changes by +0.46 and −0.39 GPa, which is a bulk modulus of 21.4 GPa. Each 1% of volume changes a by 0.35%, b by 0.31% and c by 0.32%, and the angles too.", "The r²SCAN+rVV10 gap changes by −26 meV when squeezed and by +29 meV when stretched, so dE/d ln V is 1.37 eV and dE/dP is −63.9 meV per GPa.", "The least direct gap changes by −19 meV when squeezed and by +21 meV when stretched, so its dE/d ln V is 1.00 eV and its dE/dP is −46.9 meV per GPa.", "The integral of the spin density's size, which is 0.06 μB per atom, changes by −0.38% when squeezed and by +0.38% when stretched, so d ln m/d ln V is 0.19."]}, "run_times": {"this_property": ["r²SCAN+rVV10 relaxation in a fixed cell, 11 runs (38 atoms, 120 k-points, spin-polarised): from 22 s (1 step) to 76 s (8 steps) on 16 vCPUs (AMD EPYC), summing to 9.5 min.", "r²SCAN+rVV10 single point with band energies, 3 runs (38 atoms, 120 k-points, bands at 62 k-points, spin-polarised): 27 to 36 s each on 16 vCPUs (AMD EPYC), summing to 91 s.", "Together these used 2.9 vCPU-hours."]}}